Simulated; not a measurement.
{"material": "Al₀.₉₃₇₅Ga₀.₀₆₂₅As/Si₀.₀₆₂₅Ge₀.₉₃₇₅ on Si₀.₀₆₂₅Ge₀.₉₃₇₅(110)", "family": "junctions between semiconductors of different families", "design": {"substrate": "Si0.0625Ge0.9375", "face": "110", "first": "Al0.9375Ga0.0625As", "second": "Si0.0625Ge0.9375"}, "junction": "Al₀.₉₃₇₅Ga₀.₀₆₂₅As/Si₀.₀₆₂₅Ge₀.₉₃₇₅ on Si₀.₀₆₂₅Ge₀.₉₃₇₅(110)", "substrate": "Si0.0625Ge0.9375", "face": "110", "method": "VASP. Each layer is strained to the substrate's lattice and relaxed in r²SCAN+rVV10. Its band edges are HSE06's, plus the shift that spin–orbit coupling gives the valence edge in r²SCAN. A superlattice of the two, relaxed in r²SCAN, lines them up. An alloy's conduction edge is the centre of its lowest unfolded valley. Its valence edge comes from the centre of its cell's three top levels, split again by the standard three-band formula, with its parents' calculated splitting under this strain and the cell's own strength of spin–orbit coupling.", "check_against_measurements": {"summary": "Against 14 measured junctions between families, the barrier for holes missed by 0.38 eV on average and by up to 0.75. Ten have germanium or its tin alloy as one side, six of them from one laboratory, and all ten steps came out too large in size. Only two join a III–V to a II–VI, and both came out about 0.2 eV too small. The other two, with silicon and copper chloride, came out 0.6 eV too small, and silicon-rich layers were left out of these rules after that was seen. Ten were measured on (001), where the offset depends on the interface's make-up, and all were calculated on (110). Barriers for electrons missed by 0.34 on average, their changes were no better than predicting none, and the gaps weren't scored.", "properties": {"barrier for holes": {"bar": "missed, with values 0.38 eV off on average against a bar of 0.34, though its error in a change is 0.17 where predicting no change has 0.49", "least_change_taken_as_resolved": "0.65 eV"}}, "failed": {"barrier for electrons": "an error in a change of 0.34 eV, against a bar of 0.17 and 0.33 for predicting no change"}}, "limits": "The atoms are at rest and the interfaces abrupt. Each layer is taken as coherent and uniform, whether or not it could be grown so. This method's gaps are mostly too small, by up to about 0.3 eV in cubic III–V compounds, 0.5 in cubic II–VI ones and 0.9 in ZnO, so it can close a narrow gap that is really open. Real interfaces between families mix and dope each other, which is left out. Against the centre of the top levels in cells of 256 atoms, in r²SCAN without spin–orbit coupling, an alloy's valence edge was mostly within 0.04 eV, but up to 0.12 too low in alloys of very unlike anions, whose highest, partly localised level lay up to 0.18 above it. The small cell also mixes the valleys, so the conduction edge can lie 0.3 eV above the cell's lowest level, and is then uncertain by about 0.1.", "definition": "A barrier is the step in energy that a carrier meets in passing from the first layer into the second, as the mean of the superlattice's two interfaces. For electrons it is the second layer's conduction edge less the first's, and for holes the first layer's valence edge less the second's.", "barriers_eV": {"HSE06": {"electrons": -0.013, "holes": -1.14}, "HSE06 with spin–orbit coupling": {"electrons": -0.013, "holes": -1.142}}, "alignment_as_calculated": "of type I, with both carriers in the second layer, though its smaller barrier is near enough to zero for the method's error to change the type", "first_layer": {"material": "Al0.9375Ga0.0625As", "cell": "one special quasirandom structure of 32 atoms", "unstrained_a_by_Vegards_law_A": 5.665, "mean_strain_in_plane_percent": -0.49, "strain_along_growth_axis_percent": 0.29, "mean_tensile_stress_in_plane_GPa": -0.8, "mean_bond_lengths_A": {"Al–As": 2.447, "Ga–As": 2.451}, "band_gap_eV": {"HSE06": 2.027, "HSE06 with spin–orbit coupling": 1.937}, "HSE06_valleys_above_conduction_edge_eV": {"X": [0.03, 0.03, 0.0], "Δ": [0.16, 0.16, 0.14], "L": [0.83, 0.83, 0.75, 0.75], "Γ": [0.79]}, "splitting_of_top_two_valence_bands_from_its_parents_under_this_strain_eV": 0.041, "small_cells_own_highest_level_above_the_valence_edge_eV": -0.002, "structure_before_relaxing": {"cell_A": [[7.972, 0.0, 0.0], [0.0, 11.274, 0.0], [0.0, 0.0, 8.035]], "symbols": ["Al", "As", "Al", "As", "Al", "As", "Al", "As", "Al", "As", "Al", "As", "Al", "As", "Al", "As", "Al", "As", "Al", "As", "Al", "As", "Al", "As", "Al", "As", "Al", "As", "Al", "As", "Ga", "As"], "positions_A": [[0.0, 0.0, 1.004], [0.0, 1.409, 3.013], [1.993, 2.818, 3.013], [1.993, 4.228, 1.004], [0.0, 0.0, 5.022], [0.0, 1.409, 7.031], [1.993, 2.818, 7.031], [1.993, 4.228, 5.022], [0.0, 5.637, 1.004], [0.0, 7.046, 3.013], [1.993, 8.456, 3.013], [1.993, 9.865, 1.004], [0.0, 5.637, 5.022], [0.0, 7.046, 7.031], [1.993, 8.456, 7.031], [1.993, 9.865, 5.022], [3.986, 0.0, 1.004], [3.986, 1.409, 3.013], [5.979, 2.818, 3.013], [5.979, 4.228, 1.004], [3.986, 0.0, 5.022], [3.986, 1.409, 7.031], [5.979, 2.818, 7.031], [5.979, 4.228, 5.022], [3.986, 5.637, 1.004], [3.986, 7.046, 3.013], [5.979, 8.456, 3.013], [5.979, 9.865, 1.004], [3.986, 5.637, 5.022], [3.986, 7.046, 7.031], [5.979, 8.456, 7.031], [5.979, 9.865, 5.022]]}, "structure_after_relaxing": {"cell_A": [[7.972, 0.0, 0.0], [0.0, 11.274, 0.0], [0.0, 0.0, 8.035]], "symbols": ["Al", "As", "Al", "As", "Al", "As", "Al", "As", "Al", "As", "Al", "As", "Al", "As", "Al", "As", "Al", "As", "Al", "As", "Al", "As", "Al", "As", "Al", "As", "Al", "As", "Al", "As", "Ga", "As"], "positions_A": [[0.001, 0.003, 1.003], [-0.001, 1.404, 3.013], [1.993, 2.822, 3.013], [1.993, 4.226, 1.003], [0.001, 0.003, 5.024], [0.0, 1.406, 7.031], [1.993, 2.822, 7.031], [1.993, 4.226, 5.023], [-0.002, 5.641, 1.005], [0.0, 7.043, 3.013], [1.993, 8.459, 3.013], [1.993, 9.862, 1.005], [-0.002, 5.641, 5.021], [0.003, 7.041, 7.031], [1.993, 8.462, 7.031], [1.993, 9.862, 5.022], [3.985, 0.003, 1.003], [3.987, 1.404, 3.013], [5.979, 2.821, 3.013], [5.979, 4.224, 1.005], [3.985, 0.003, 5.024], [3.986, 1.406, 7.031], [5.979, 2.822, 7.031], [5.979, 4.224, 5.022], [3.988, 5.641, 1.005], [3.986, 7.043, 3.013], [5.979, 8.456, 3.013], [5.979, 9.863, 1.007], [3.988, 5.641, 5.021], [3.983, 7.041, 7.031], [5.979, 8.458, 7.031], [5.979, 9.863, 5.019]]}}, "second_layer": {"material": "Si0.0625Ge0.9375", "cell": "one special quasirandom structure of 32 atoms", "unstrained_a_by_Vegards_law_A": 5.637, "mean_strain_in_plane_percent": 0.0, "strain_along_growth_axis_percent": -0.03, "mean_tensile_stress_in_plane_GPa": 0.0, "mean_bond_lengths_A": {"Ge–Ge": 2.445, "Si–Ge": 2.408}, "band_gap_eV": {"HSE06": 0.874, "HSE06 with spin–orbit coupling": 0.782}, "HSE06_valleys_above_conduction_edge_eV": {"L": [0.0, 0.0, 0.01, 0.0], "Δ": [0.17, 0.17, 0.16], "Γ": [0.21], "X": [0.35, 0.32, 0.31]}, "splitting_of_top_two_valence_bands_from_its_parents_under_this_strain_eV": 0.0, "small_cells_own_highest_level_above_the_valence_edge_eV": 0.002, "structure_before_relaxing": {"cell_A": [[7.972, 0.0, 0.0], [0.0, 11.274, 0.0], [0.0, 0.0, 7.972]], "symbols": ["Ge", "Si", "Ge", "Ge", "Ge", "Ge", "Ge", "Ge", "Ge", "Ge", "Ge", "Ge", "Ge", "Ge", "Ge", "Si", "Ge", "Ge", "Ge", "Ge", "Ge", "Ge", "Ge", "Ge", "Ge", "Ge", "Ge", "Ge", "Ge", "Ge", "Ge", "Ge"], "positions_A": [[0.0, 0.0, 0.996], [0.0, 1.409, 2.989], [1.993, 2.818, 2.989], [1.993, 4.228, 0.996], [0.0, 0.0, 4.982], [0.0, 1.409, 6.975], [1.993, 2.818, 6.975], [1.993, 4.228, 4.982], [0.0, 5.637, 0.996], [0.0, 7.046, 2.989], [1.993, 8.456, 2.989], [1.993, 9.865, 0.996], [0.0, 5.637, 4.982], [0.0, 7.046, 6.975], [1.993, 8.456, 6.975], [1.993, 9.865, 4.982], [3.986, 0.0, 0.996], [3.986, 1.409, 2.989], [5.979, 2.818, 2.989], [5.979, 4.228, 0.996], [3.986, 0.0, 4.982], [3.986, 1.409, 6.975], [5.979, 2.818, 6.975], [5.979, 4.228, 4.982], [3.986, 5.637, 0.996], [3.986, 7.046, 2.989], [5.979, 8.456, 2.989], [5.979, 9.865, 0.996], [3.986, 5.637, 4.982], [3.986, 7.046, 6.975], [5.979, 8.456, 6.975], [5.979, 9.865, 4.982]]}, "structure_after_relaxing": {"cell_A": [[7.972, 0.0, 0.0], [0.0, 11.274, 0.0], [0.0, 0.0, 7.97]], "symbols": ["Ge", "Si", "Ge", "Ge", "Ge", "Ge", "Ge", "Ge", "Ge", "Ge", "Ge", "Ge", "Ge", "Ge", "Ge", "Si", "Ge", "Ge", "Ge", "Ge", "Ge", "Ge", "Ge", "Ge", "Ge", "Ge", "Ge", "Ge", "Ge", "Ge", "Ge", "Ge"], "positions_A": [[0.001, 0.023, 1.024], [0.004, 1.403, 2.993], [1.965, 2.796, 2.989], [1.988, 4.222, 1.001], [0.028, 0.0, 4.954], [0.004, 1.403, 6.969], [1.992, 2.819, 6.974], [1.988, 4.222, 4.977], [0.005, 5.644, 0.996], [0.005, 7.053, 2.993], [1.993, 8.478, 3.016], [1.988, 9.871, 1.0], [-0.0, 5.637, 4.981], [0.005, 7.053, 6.969], [1.988, 8.485, 6.946], [1.989, 9.871, 4.977], [3.985, -0.0, 0.997], [3.981, 1.403, 2.993], [6.006, 2.789, 2.993], [5.984, 4.222, 1.001], [3.959, -0.023, 4.98], [3.981, 1.403, 6.969], [5.979, 2.812, 6.969], [5.983, 4.221, 4.977], [3.981, 5.637, 1.0], [3.981, 7.052, 2.993], [5.979, 8.455, 2.989], [5.984, 9.871, 1.0], [3.986, 5.63, 4.977], [3.981, 7.053, 6.969], [5.984, 8.461, 6.973], [5.984, 9.871, 4.977]]}}, "superlattice_before_relaxing": {"cell_A": [[7.972, 0.0, 0.0], [0.0, 11.274, 0.0], [0.0, 0.0, 32.01]], "symbols": ["Al", "As", "Al", "As", "Al", "As", "Al", "As", "Al", "As", "Al", "As", "Al", "As", "Al", "As", "Al", "As", "Al", "As", "Al", "As", "Al", "As", "Al", "As", "Al", "As", "Al", "As", "Ga", "As", "Al", "As", "Al", "As", "Al", "As", "Al", "As", "Al", "As", "Al", "As", "Al", "As", "Al", "As", "Al", "As", "Al", "As", "Al", "As", "Al", "As", "Al", "As", "Al", "As", "Al", "As", "Ga", "As", "Ge", "Si", "Ge", "Ge", "Ge", "Ge", "Ge", "Ge", "Ge", "Ge", "Ge", "Ge", "Ge", "Ge", "Ge", "Si", "Ge", "Ge", "Ge", "Ge", "Ge", "Ge", "Ge", "Ge", "Ge", "Ge", "Ge", "Ge", "Ge", "Ge", "Ge", "Ge", "Ge", "Si", "Ge", "Ge", "Ge", "Ge", "Ge", "Ge", "Ge", "Ge", "Ge", "Ge", "Ge", "Ge", "Ge", "Si", "Ge", "Ge", "Ge", "Ge", "Ge", "Ge", "Ge", "Ge", "Ge", "Ge", "Ge", "Ge", "Ge", "Ge", "Ge", "Ge"], "positions_A": [[0.001, 0.003, 1.003], [7.971, 1.404, 3.013], [1.993, 2.822, 3.013], [1.993, 4.226, 1.003], [0.001, 0.003, 5.024], [0.0, 1.406, 7.031], [1.993, 2.822, 7.031], [1.993, 4.226, 5.023], [7.97, 5.641, 1.005], [0.0, 7.043, 3.013], [1.993, 8.459, 3.013], [1.993, 9.862, 1.005], [7.97, 5.641, 5.021], [0.003, 7.041, 7.031], [1.993, 8.462, 7.031], [1.993, 9.862, 5.022], [3.985, 0.003, 1.003], [3.987, 1.404, 3.013], [5.979, 2.821, 3.013], [5.979, 4.224, 1.005], [3.985, 0.003, 5.024], [3.986, 1.406, 7.031], [5.979, 2.822, 7.031], [5.979, 4.224, 5.022], [3.988, 5.641, 1.005], [3.986, 7.043, 3.013], [5.979, 8.456, 3.013], [5.979, 9.863, 1.007], [3.988, 5.641, 5.021], [3.983, 7.041, 7.031], [5.979, 8.458, 7.031], [5.979, 9.863, 5.019], [0.001, 0.003, 9.038], [7.971, 1.404, 11.048], [1.993, 2.822, 11.048], [1.993, 4.226, 9.039], [0.001, 0.003, 13.059], [0.0, 1.406, 15.066], [1.993, 2.822, 15.066], [1.993, 4.226, 13.058], [7.97, 5.641, 9.04], [0.0, 7.043, 11.048], [1.993, 8.459, 11.048], [1.993, 9.862, 9.04], [7.97, 5.641, 13.056], [0.003, 7.041, 15.066], [1.993, 8.462, 15.066], [1.993, 9.862, 13.057], [3.985, 0.003, 9.038], [3.987, 1.404, 11.048], [5.979, 2.821, 11.048], [5.979, 4.224, 9.04], [3.985, 0.003, 13.059], [3.986, 1.406, 15.066], [5.979, 2.822, 15.066], [5.979, 4.224, 13.057], [3.988, 5.641, 9.04], [3.986, 7.043, 11.048], [5.979, 8.456, 11.048], [5.979, 9.863, 9.042], [3.988, 5.641, 13.056], [3.983, 7.041, 15.066], [5.979, 8.458, 15.066], [5.979, 9.863, 13.054], [0.001, 0.023, 17.094], [0.004, 1.403, 19.063], [1.965, 2.796, 19.059], [1.988, 4.222, 17.071], [0.028, 0.0, 21.024], [0.004, 1.403, 23.04], [1.992, 2.819, 23.044], [1.988, 4.222, 21.047], [0.005, 5.644, 17.066], [0.005, 7.053, 19.063], [1.993, 8.478, 19.086], [1.988, 9.871, 17.07], [7.972, 5.637, 21.051], [0.005, 7.053, 23.04], [1.988, 8.485, 23.016], [1.989, 9.871, 21.047], [3.985, 11.274, 17.067], [3.981, 1.403, 19.063], [6.006, 2.789, 19.063], [5.984, 4.222, 17.071], [3.959, 11.251, 21.05], [3.981, 1.403, 23.039], [5.979, 2.812, 23.04], [5.983, 4.221, 21.047], [3.981, 5.637, 17.071], [3.981, 7.052, 19.063], [5.979, 8.455, 19.059], [5.984, 9.871, 17.071], [3.986, 5.63, 21.047], [3.981, 7.053, 23.04], [5.984, 8.461, 23.043], [5.984, 9.871, 21.047], [0.001, 0.023, 25.063], [0.004, 1.403, 27.033], [1.965, 2.796, 27.029], [1.988, 4.222, 25.04], [0.028, 0.0, 28.993], [0.004, 1.403, 31.009], [1.992, 2.819, 31.014], [1.988, 4.222, 29.017], [0.005, 5.644, 25.036], [0.005, 7.053, 27.033], [1.993, 8.478, 27.056], [1.988, 9.871, 25.04], [7.972, 5.637, 29.021], [0.005, 7.053, 31.009], [1.988, 8.485, 30.986], [1.989, 9.871, 29.016], [3.985, 11.274, 25.036], [3.981, 1.403, 27.033], [6.006, 2.789, 27.033], [5.984, 4.222, 25.04], [3.959, 11.251, 29.02], [3.981, 1.403, 31.009], [5.979, 2.812, 31.009], [5.983, 4.221, 29.017], [3.981, 5.637, 25.04], [3.981, 7.052, 27.033], [5.979, 8.455, 27.029], [5.984, 9.871, 25.04], [3.986, 5.63, 29.017], [3.981, 7.053, 31.009], [5.984, 8.461, 31.013], [5.984, 9.871, 29.017]]}, "superlattice_after_relaxing": {"cell_A": [[7.972, 0.0, 0.0], [0.0, 11.274, 0.0], [0.0, 0.0, 32.01]], "symbols": ["Al", "As", "Al", "As", "Al", "As", "Al", "As", "Al", "As", "Al", "As", "Al", "As", "Al", "As", "Al", "As", "Al", "As", "Al", "As", "Al", "As", "Al", "As", "Al", "As", "Al", "As", "Ga", "As", "Al", "As", "Al", "As", "Al", "As", "Al", "As", "Al", "As", "Al", "As", "Al", "As", "Al", "As", "Al", "As", "Al", "As", "Al", "As", "Al", "As", "Al", "As", "Al", "As", "Al", "As", "Ga", "As", "Ge", "Si", "Ge", "Ge", "Ge", "Ge", "Ge", "Ge", "Ge", "Ge", "Ge", "Ge", "Ge", "Ge", "Ge", "Si", "Ge", "Ge", "Ge", "Ge", "Ge", "Ge", "Ge", "Ge", "Ge", "Ge", "Ge", "Ge", "Ge", "Ge", "Ge", "Ge", "Ge", "Si", "Ge", "Ge", "Ge", "Ge", "Ge", "Ge", "Ge", "Ge", "Ge", "Ge", "Ge", "Ge", "Ge", "Si", "Ge", "Ge", "Ge", "Ge", "Ge", "Ge", "Ge", "Ge", "Ge", "Ge", "Ge", "Ge", "Ge", "Ge", "Ge", "Ge"], "positions_A": [[0.001, -0.041, 1.006], [7.971, 1.325, 3.039], [1.993, 2.733, 3.025], [1.994, 4.173, 1.035], [0.001, -0.074, 5.041], [0.0, 1.331, 7.043], [1.993, 2.745, 7.029], [1.993, 4.15, 5.025], [7.975, 5.602, 1.009], [-0.001, 6.96, 3.045], [1.993, 8.368, 3.015], [1.994, 9.807, 1.02], [7.971, 5.562, 5.043], [0.004, 6.968, 7.043], [1.993, 8.387, 7.026], [1.993, 9.786, 5.015], [3.986, -0.039, 1.015], [3.987, 1.326, 3.046], [5.979, 2.737, 3.018], [5.978, 4.174, 1.021], [3.985, -0.075, 5.044], [3.986, 1.332, 7.043], [5.979, 2.744, 7.027], [5.979, 4.148, 5.021], [3.983, 5.606, 1.003], [3.987, 6.96, 3.044], [5.979, 8.368, 3.026], [5.978, 9.807, 1.035], [3.988, 5.562, 5.042], [3.983, 6.968, 7.043], [5.979, 8.385, 7.03], [5.979, 9.789, 5.021], [0.001, -0.073, 9.045], [7.972, 1.328, 11.056], [1.993, 2.743, 11.029], [1.993, 4.151, 9.029], [-0.002, -0.092, 13.057], [-0.001, 1.354, 15.046], [1.992, 2.78, 15.053], [1.994, 4.148, 13.025], [7.971, 5.564, 9.044], [0.0, 6.967, 11.049], [1.993, 8.38, 11.032], [1.993, 9.787, 9.031], [7.969, 5.553, 13.048], [-0.005, 6.992, 15.038], [1.99, 8.416, 15.071], [1.994, 9.777, 13.034], [3.985, -0.074, 9.042], [3.986, 1.328, 11.049], [5.979, 2.741, 11.029], [5.979, 4.149, 9.029], [3.988, -0.09, 13.048], [3.986, 1.355, 15.033], [5.979, 2.783, 15.06], [5.978, 4.144, 13.026], [3.988, 5.564, 9.046], [3.986, 6.968, 11.052], [5.979, 8.378, 11.034], [5.979, 9.789, 9.036], [3.989, 5.557, 13.054], [3.991, 6.993, 15.05], [5.982, 8.438, 15.093], [5.978, 9.776, 13.032], [0.004, 0.046, 17.136], [0.004, 1.498, 19.057], [1.964, 2.891, 19.057], [1.988, 4.245, 17.023], [0.028, 0.081, 21.012], [0.004, 1.484, 23.029], [1.992, 2.901, 23.049], [1.988, 4.301, 21.051], [0.002, 5.663, 17.107], [0.007, 7.148, 19.052], [1.993, 8.577, 19.1], [1.984, 9.89, 17.04], [7.972, 5.719, 21.038], [0.005, 7.135, 23.029], [1.989, 8.568, 23.023], [1.989, 9.955, 21.059], [3.98, 11.294, 17.102], [3.982, 1.498, 19.051], [6.008, 2.883, 19.067], [5.984, 4.246, 17.036], [3.958, 11.333, 21.037], [3.982, 1.484, 23.029], [5.98, 2.894, 23.046], [5.983, 4.301, 21.054], [3.984, 5.652, 17.117], [3.978, 7.147, 19.054], [5.978, 8.546, 19.063], [5.985, 9.902, 17.037], [3.986, 5.711, 21.034], [3.981, 7.135, 23.029], [5.983, 8.544, 23.048], [5.984, 9.954, 21.052], [0.001, 0.106, 25.054], [0.004, 1.487, 27.019], [1.965, 2.879, 27.039], [1.988, 4.304, 25.048], [0.029, 0.099, 28.978], [0.005, 1.422, 31.039], [1.992, 2.839, 30.974], [1.988, 4.318, 29.026], [0.005, 5.727, 25.028], [0.005, 7.136, 27.024], [1.994, 8.561, 27.065], [1.988, 9.953, 25.048], [7.972, 5.736, 29.018], [0.008, 7.079, 31.052], [1.99, 8.506, 30.931], [1.988, 9.971, 29.018], [3.985, 11.356, 25.029], [3.982, 1.487, 27.024], [6.007, 2.872, 27.043], [5.984, 4.304, 25.048], [3.958, 11.35, 29.016], [3.981, 1.425, 31.053], [5.98, 2.829, 30.963], [5.984, 4.317, 29.024], [3.981, 5.72, 25.031], [3.981, 7.134, 27.022], [5.978, 8.539, 27.04], [5.984, 9.953, 25.047], [3.986, 5.726, 29.009], [3.978, 7.081, 31.041], [5.982, 8.48, 30.966], [5.984, 9.971, 29.025]]}, "run_times": ["r²SCAN+rVV10 relaxation of a strained layer in VASP, 2 runs (32 atoms): 608 to 2,745 s each on 16 vCPUs (AMD EPYC).", "r²SCAN and HSE06 levels of a strained layer in VASP, 2 runs (32 atoms): 548 to 2,963 s each on 16 vCPUs (AMD EPYC).", "r²SCAN levels of a strained layer, without and with spin–orbit coupling, in VASP, 2 runs (32 atoms): 462 to 812 s each on 16 vCPUs (AMD EPYC, Intel Xeon).", "r²SCAN relaxation of the superlattice in VASP (128 atoms): 1,652 s on 60 vCPUs (AMD EPYC)."]}